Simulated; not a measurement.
{"formula": "Rb3Rh2IrSe6", "space_group": "C2/m", "property": "effective masses", "method": {"name": "r²SCAN without spin–orbit coupling or phonons, as the bare bands' conductivity masses, averaged over each edge's carriers at 300 K", "program": "The DFT code and BoltzTraP2 26.3.1", "known_error": "We have no test on the edges of a gap that may lie between d levels, whose masses depend strongly on the functional."}, "notes": ["A carrier's mass is the harmonic mean over directions.", "The distance to the next band is the least at one k-point, among the states within 0.1 eV of the edge.", "Spin–orbit coupling on its heavy atoms can change the masses markedly.", "Coordinates of k are in the reciprocal axes of the conventional cell."], "caution": "Some of these results are doubtful; see the notes after them.", "structure": {"cell": {"a": 6.728, "b": 11.653, "c": 7.71, "beta": 106.93}, "sites": [["Rb", "2a", 0, 0, 0], ["Rb", "4g", 0, 0.3332, 0], ["Rh", "4h", 0, 0.1667, 0.5], ["Ir", "2d", 0, 0.5, 0.5], ["Se", "4i", 0.221, 0, 0.6618], ["Se", "8j", 0.2205, 0.3335, 0.6617]], "relaxed_in": "r²SCAN", "starting_structure": "a calculated one from the Alexandria database"}, "values": {"electron_mass_mₑ": 0.38, "electron_masses_by_direction_mₑ": {"along a": 0.31, "along b": 0.33, "normal to the ab plane": 0.6}, "electron_density_of_states_mass_mₑ": 1.3, "effective_density_of_conduction_states_at_300_K_per_cm3": 3.6e+19, "conduction_bottom_at": "near k = (0.5, 0, −0.43)", "distance_to_the_next_conduction_band_eV": 0.25, "hole_mass_mₑ": 1.1, "hole_masses_by_direction_mₑ": {"along b": 0.86, "along a": 0.87, "normal to the ab plane": 2.0}, "hole_density_of_states_mass_mₑ": 4.5, "effective_density_of_valence_states_at_300_K_per_cm3": 2.4e+20, "valence_top_at": "near k = (0.14, 0.43, 0.32)", "distance_to_the_next_valence_band_eV": 0.14}, "ground_state": {"method": "r²SCAN", "program": "dft", "energy_above_hull_meV_per_atom": 0, "magnetic_order": "none"}, "notes_on_the_results": {"notes": ["The conduction band comes within 0.02 eV of its bottom at a point near k = (0.24, 0.76, 0.19) too.", "HSE06 puts the conduction bottom near k = (0.24, 0.76, 0.19), so the electrons' masses may differ from these.", "HSE06 puts the valence top at zone-boundary point k = (0, 1, 0), so the holes' masses may differ from these.", "The remaining notes are on the crystal's structure and ground state.", "At its size, the gap in r²SCAN is typically 20 to 40% too narrow, by our tests, and can be under half the real one."]}, "run_times": {"this_property": ["r²SCAN single point with band energies, 2 runs (12 atoms, 32 k-points): 14 s (bands at 55 k-points) and 18 s (bands at 2 k-points) on 4 vCPUs.", "r²SCAN single point with band energies, 5 runs (12 atoms, 32 k-points): from 9 s (bands at 120 k-points) to 49 s (bands at 320 k-points) on 16 vCPUs, summing to 2.0 min.", "BoltzTraP2, band interpolation and Boltzmann transport (12 atoms, 6 bands, 667 irreducible k-points): 41 s on 4 vCPUs (AMD EPYC).", "Together these used 37 vCPU-minutes."]}}